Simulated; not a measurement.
{"formula": "RbCdF3", "space_group": "Pm-3m", "property": "infrared spectrum", "method": {"name": "r²SCAN, from the harmonic vibrations at Γ and the Born charges", "program": "dft", "known_error": "In our tests of r²SCAN on 200 measured infrared and Raman lines of 41 crystals, half of the frequencies were within 1.6% and nine in ten within 7%, soft ones worst, but no intensity was compared with a measurement."}, "notes": ["By symmetry, the optical modes are 3T1u, seen in infrared spectra alone; and T2u, seen in neither.", "Only a few kinds of bond are examined in naming a mode's motion, so it may also stretch others.", "The lines are at their harmonic, transverse frequencies. Stability away from Γ wasn't calculated. Intensities are areas, averaged over directions and for a mole of the formula as it's written. A relative one has the largest as 100, and is null where symmetry forbids the line. Only the main shares of the kinetic energy are given.", "The remaining notes are on the crystal's structure and ground state.", "The gap of a halide in r²SCAN is typically 25 to 35% too narrow, by our tests."], "structure": {"cell": {"a": 4.415}, "sites": [["Rb", "1a", 0, 0, 0], ["Cd", "1b", 0.5, 0.5, 0.5], ["F", "3c", 0, 0.5, 0.5]], "relaxed_in": "r²SCAN", "starting_structure": "a calculated one from the Materials Project"}, "values": {"infrared_active_lines": 3, "strongest_line_cm-1": 421, "its_intensity_km_per_mol": 480, "total_intensity_km_per_mol": 915, "highest_polar_longitudinal_frequency_cm-1": 476, "lines": [{"frequency_cm-1": 68, "symmetry": "T1u", "relative_intensity": 28, "raman_active": false, "kinetic_energy": "Rb 65%, F 20%"}, {"frequency_cm-1": 91, "symmetry": "T2u", "relative_intensity": null, "raman_active": false, "kinetic_energy": "F 100%"}, {"frequency_cm-1": 131, "symmetry": "T1u", "relative_intensity": 62, "raman_active": false, "kinetic_energy": "F 67%, Cd 31%"}, {"frequency_cm-1": 421, "symmetry": "T1u", "relative_intensity": 100, "raman_active": false, "kinetic_energy": "F 90%", "motion": "stretches Cd–F"}]}, "ground_state": {"method": "r²SCAN", "program": "dft", "energy_above_hull_meV_per_atom": 0, "magnetic_order": "none"}, "notes_on_the_results": {"notes": ["The Born charges, as means over directions and each element's atoms, are 1.22 for Rb, 2.35 for Cd and −1.19 for F. A line's dipole needn't follow from the mean Born charges, since their principal values run from −1.73 to −0.92 for F. A flat surface's strongest phonon polariton, at which the permittivity is −1, lies at 458 cm⁻¹."]}, "run_times": {"this_property": ["r²SCAN DFPT Γ-point phonons, permittivity and Born charges with their ground state (5 atoms, 5×5×5 k-mesh, further k-points of its own for the field's response): 22 s on 4 vCPUs (AMD EPYC)."]}}